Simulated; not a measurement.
{"formula": "ZnGeAs2", "space_group": "I-42d", "property": "point defect", "of": {"defect": "interstitial H"}, "method": {"name": "r²SCAN supercell at one k-point, searched from several starting structures in PBEsol, corrected for its size, and set against HSE06's band edges", "program": "VASP 6.6.1, with our DFT code for the band edges and the permittivity, and pydefect 0.10.1 for the correction", "known_error": "Hydrogen's levels were 0.07 eV from measured ones on average in eight semiconductors; formation energies were 0.5 eV off for Schottky and Frenkel pairs, nearly all in halides, and a like calculation of neutral oxygen vacancies was 0.8 eV off."}, "notes": ["Charges from +1 to −1 were calculated, in a supercell of 48 atoms whose images lie 10.6 Å apart. There, at one k-point, VASP relaxed ten defect structures with PBEsol, and then, with r²SCAN, the best at each charge that the defect held. A relaxation stops, often at its first step in the second functional, once it is predicted to gain under 4 meV more in the first or 8 meV in the second, and that gain is counted. One that runs out of steps may have up to 50 meV left. The size correction (after Kumagai and Oba) uses a static permittivity of 15.0 to 15.5 by axis.", "H₂ is taken as no richer than at 1000 K and 1 bar, and all else is at 0 K.", "Only a few of its possible places were calculated, so a lower one may have been missed. Only the nearest neighbours are listed, so longer bonds may be left out."], "caution": "The crystal's structure or ground state is in some doubt; see the notes after the results.", "structure": {"cell": {"a": 5.672, "c": 11.203}, "sites": [["Zn", "4a", 0, 0, 0], ["Ge", "4b", 0, 0, 0.5], ["As", "8d", 0.2509, 0.25, 0.125]], "relaxed_in": "r²SCAN", "starting_structure": "a measured one from the Crystallography Open Database"}, "values": {"host_band_gap_eV": 1.03, "stable_charges": [1, -1], "transition_levels": [{"charges": "+1/-1", "above_valence_band_eV": 0.74, "below_conduction_band_eV": 0.29}], "formation_energy_with_fermi_level_at_valence_band_top_eV": {"+1": 1.26, "-1": 2.75}, "formation_energy_with_fermi_level_in_mid_gap_eV": 1.78, "growth_for_these_energies": {"favours_the_defect": "most", "chemical_potentials_from_elements_at_0_K_eV": {"H": -0.71}, "in_equilibrium_with": ["H₂ gas at 1000 K and 1 bar"]}}, "ground_state": {"method": "r²SCAN", "program": "our DFT code", "energy_above_hull_meV_per_atom": 0, "magnetic_order": "none"}, "notes_on_the_results": {"notes": ["Aligned by the mean electrostatic potential, HSE06's valence-band top lies 0.18 eV below r²SCAN's, and its conduction-band bottom 0.24 eV above r²SCAN's, whose gap is 0.61 eV with the supercell's settings. Unless it is said below, a deep level stays put while those edges move, so its depth changes by that edge's shift.", "The level (+1/−1) takes more than one electron at once (negative U), and there the charge 0 lies 0.28 eV higher by a hydrogen-like estimate.", "At a charge of +1, it has 1 As at 1.54 Å. At a charge of −1, it has 1 Ge at 1.62 Å.", "The remaining notes are on the crystal's structure and ground state.", "Only estimates put some other structures of this formula higher, so one may still be lower. They rest partly on a stored DFT result in our DFT code's r²SCAN+rVV10, shifted by a fit to the scale of our DFT code's r²SCAN, and partly on a structure that a learned potential relaxed, and DFT didn't.", "At its size, the gap in r²SCAN is typically 20 to 40% too narrow, by our tests, and can be under half the real one."]}, "run_times": {"this_property": ["Our DFT code, r²SCAN single point (8 atoms, 75 k-points): 9 s on 4 vCPUs (AMD EPYC).", "Our DFT code, HSE06 single point with band energies (8 atoms, 75 k-points, bands at 2 k-points): 41 s on 16 vCPUs (AMD EPYC).", "Our DFT code, r²SCAN single point with band energies (8 atoms, 5×5×5 k-mesh, bands at 4 k-points): 22 s on 4 vCPUs (AMD EPYC).", "Our DFT code, r²SCAN DFPT Γ-point phonons, permittivity and Born charges with their ground state (8 atoms, 200 k-points, 4,320-point k-mesh for the field's response in a reduced basis): 29 min on 32 vCPUs (Intel Xeon).", "pydefect, finite-size charge corrections, 10 runs: 2 to 3 s each on 4 vCPUs (AMD EPYC), summing to 21 s.", "Its runs, timed or not, include those on the perfect crystal, and any on an element, but not those behind its hull of competing phases."]}}